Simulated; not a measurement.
{"property": "XPS core-level shifts at a defect", "host": "Hf₀.₅Zr₀.₅O₂ in hafnia's polar orthorhombic form, with Hf and Zr in alternate (001) planes", "formula": "HfZrO4", "space_group": "Pc", "defect": "Al on a site of Zr next to F on a site of O", "symbol": "Al_Zr–F_O(-2)", "charge": -2, "series": ["Core-level shifts of Al in Hf₀.₅Zr₀.₅O₂ in hafnia's polar orthorhombic form, with Hf and Zr in alternate (001) planes", "Core-level shifts of F in Hf₀.₅Zr₀.₅O₂ in hafnia's polar orthorhombic form, with Hf and Zr in alternate (001) planes", "Core-level shifts of the host's atoms around a guest on a site of Zr next to F on a site of O in Hf₀.₅Zr₀.₅O₂ in hafnia's polar orthorhombic form, with Hf and Zr in alternate (001) planes"], "method": "Every value is calculated by DFT, and not measured, in the plane-wave PAW program VASP 6.6.1. The cell has 144 sites, on a lattice from r²SCAN in our DFT code, with one mean-value k-point, a cutoff of 410 eV and the PAW files Al_GW, F, Hf_sv_GW, O and Zr_sv. The start is the lowest state of this charge in an earlier search of many sites, shapes and spins, in r²SCAN and HSE06. Its relaxation is in the meta-GGA r²SCAN, as a closed shell. That state's bonds, charges and core levels are used to choose at most three atoms, within 5.5 Å of the defect. On that structure, r²SCAN, the screened hybrid HSE06 and the GGA PBEsol give each one's binding energy as the difference of two total energies (ΔSCF), without and with a whole core hole. Its electron leaves the cell, the valence electrons relax, and the atoms and the other core electrons are held. The hole has no spin, and there is no spin–orbit coupling. Such an energy holds a constant of the PAW file, so only its shift is given, from a reference in the same supercell. Our own code aligns each cell with the perfect one by its far atoms' core levels, and takes out the potential of a charged defect's images, as Kumagai and Oba's point charges (Phys. Rev. B 89, 195205) in the crystal's calculated static permittivity. Bader charges are from critic2, with the smooth valence density summed in the whole density's basins, so they can differ from all-electron ones. The warm-ups start from neutral atoms' density, which in a charged cell draws a harmless warning from VASP's mixer (BRMIX).", "definitions": "A positive shift is to a higher binding energy. It's that between two peaks of one sample, with one Fermi level, in the limit of few defects. A defect that moves the Fermi level also moves all the peaks together, which isn't counted. A charged defect's own potential is counted, with no screening by free carriers or by a nearby defect of the other sign. The initial-state part is from the Kohn–Sham core level in the ground state, and the screening part is the rest, which is negative where the electrons screen the hole better than at the reference. The final state is the one that an SCF with a closed shell reached, and there are no satellites, widths or intensities. Few atoms lie beside a dilute defect, so a shift doesn't show that its peak could be seen. A small v is a vacancy.", "lab_check": "This method missed its lab check, whose mark was a mean miss of 25%. On 36 shifts of a host's atom with one or two known bonds changed, r²SCAN's mean miss was 0.63 eV, or 56% of the measured shifts' mean size (59% in HSE06 and 52% in PBEsol). Of the 34 that were measured at 0.3 eV or more, it gave 33 the right sign and 1 almost no shift, but it gave the smaller shift of Si–H in silicon the wrong sign. All are lines of O, C, Si, Ge or As, so no metal's line was checked, and none was measured at a lone defect in a bulk crystal. They are of the same bond at a surface, at an interface or in a film, where its strain, screening and charge differ. Our shift was too large in 13 of the 14 where our defect was charged (mostly O–H), and too small in 15 of the 22 where it was neutral. On 6 shifts between two forms of a guest, mostly in heavily doped or implanted samples, r²SCAN's mean miss was 2.55 eV (89%), with every sign right. Most of that miss is from two shifts in SiO₂ between forms of opposite charge, which it made about 2.5 times too large.", "known_error": "In our tests in r²SCAN, a cell about twice as large moved 35 shifts at 16 charged defects by a mean 0.02 eV (1.5% of their mean size) and at most 0.08, and 12 shifts at 6 neutral ones by a mean 0.04 eV (6%) and at most 0.15, at a deep defect in silicon. A cutoff of 600 eV with harder PAW files for the light elements moved 20 shifts by a mean 0.01 eV (0.7%). Like atoms' core levels in the perfect cells differ by up to 0.04 eV, and mostly by under 0.01, so a shift of under 0.1 eV means little. Searching 61 defects again, with three times the random moves, found a lower state at 7 of their 183 stable charges (4%).", "notes": ["A list of an atom's neighbours stops at twelve or fourteen, and may skip mere contacts, so more atoms can lie within its range of lengths.", "In our tests on a few gas molecules, the frozen core of this PAW file for Al put two Al 2p shifts a mean 0.15 eV (12%) off all-electron ΔSCF's in PySCF."], "lines": [{"line": "Al 2p", "atom": "Al1", "which": "the defect's own Al", "neighbours_in_r²SCAN": "5 O at 1.90 to 1.99 Å and 1 F at 1.92 Å", "Bader_charge_in_r²SCAN_e": 2.53, "against": "the line of Al_Hf(-1) in the same crystal", "shift_eV": {"r²SCAN": 0.04, "HSE06": 0.02, "PBEsol": 0.03}, "agreement_between_methods": "The three methods agree that it's within 0.1 eV of zero. They span 0.02 eV.", "parts_in_r²SCAN_eV": {"initial_state": -0.02, "screening": 0.06}, "alignment_and_images_included_in_r²SCAN_eV": -0.13, "reference_sites_in_r²SCAN": [{"neighbours": "6 O at 1.89 to 2.12 Å", "Bader_charge_e": 2.52}]}, {"line": "F 1s", "atom": "F2", "which": "the defect's own F", "neighbours_in_r²SCAN": "1 Al at 1.92 Å, 1 Hf at 2.40 Å and 1 Zr at 2.47 Å", "Bader_charge_in_r²SCAN_e": -0.88, "against": "the line of F_O(+1) in the same crystal", "shift_eV": {"r²SCAN": -1.28, "HSE06": -1.42, "PBEsol": -1.19}, "agreement_between_methods": "The three methods agree on the sign. They span 0.23 eV, or 18% of their mean size.", "parts_in_r²SCAN_eV": {"initial_state": -1.18, "screening": -0.1}, "alignment_and_images_included_in_r²SCAN_eV": -0.49, "reference_sites_in_r²SCAN": [{"neighbours": "2 Hf at 2.14 to 2.28 Å, 1 Zr at 2.32 Å and 5 O at 2.49 to 2.73 Å", "Bader_charge_e": -0.81}]}, {"line": "Zr 3d", "atom": "Zr9", "which": "the Zr whose bonds the defect changes most, or one of several such, which is on or near a site of its own, 2.5 Å from the nearest part of the defect", "neighbours_in_r²SCAN": "6 O at 2.07 to 2.51 Å and 1 F at 2.47 Å", "Bader_charge_in_r²SCAN_e": 2.23, "against": "the line of Zr in the perfect crystal", "shift_eV": {"r²SCAN": -2.26, "HSE06": -2.66, "PBEsol": -1.9}, "agreement_between_methods": "The three methods agree on the sign. They span 0.76 eV, or 33% of their mean size.", "parts_in_r²SCAN_eV": {"initial_state": -1.22, "screening": -1.04}, "alignment_and_images_included_in_r²SCAN_eV": -0.34, "reference_sites_in_r²SCAN": [{"neighbours": "7 O at 2.04 to 2.26 Å", "Bader_charge_e": 2.67}]}], "structure_in_r²SCAN": {"shape": "One Al lies 0.37 Å from a 7-fold site of Zr, with 5 O at 1.90 to 1.99 Å and 1 F at 1.92 Å. One F lies 0.52 Å from a 3-fold site of O, with 1 Al at 1.92 Å, 1 Hf at 2.40 Å, 1 Zr at 2.47 Å and 9 O at 2.55 to 3.02 Å. Those two atoms are 1.92 Å apart. The site of O that holds F is of kind 4 of 4, which has 2 Zr at 2.04 to 2.16 Å and 1 Hf at 2.13 Å in the perfect crystal.", "largest_force_eV_per_Å": 0.03, "triplet_above_the_closed_shell_at_this_structure_and_k_point_eV": 0.48, "nearest_and_most_shifted_atoms": {"columns": "atom, x, y and z (Å from the defect's middle), Bader charge (e), and initial-state shift (eV; Al 2p, F 1s, Hf 4f, O 1s and Zr 3d) from its own site in the perfect crystal, or for one of the defect's own atoms from its reference", "rows": ["Al1 -0.527 0.614 0.516 +2.53 -0.02", "F2 0.527 -0.614 -0.516 -0.88 -1.18", "O3 -0.829 -0.418 2.077 -1.43 -0.50", "O4 -1.529 1.910 1.570 -1.41 -0.27", "O5 -2.005 -0.348 -0.328 -1.39 -0.43", "O6 0.996 1.518 1.401 -1.43 -0.50", "O7 -1.154 1.865 -0.895 -1.43 -0.55", "Hf8 0.058 -2.127 -2.323 +2.65 +0.03", "Zr9 2.274 -2.088 0.434 +2.23 -1.22", "O10 3.198 -0.404 -0.441 -1.34 -0.45", "O11 1.544 1.805 -1.152 -1.27 -0.88", "O12 1.794 -1.085 -2.971 -1.33 -0.21", "O13 -0.814 -0.441 -2.984 -1.31 -0.20", "O14 1.328 -3.339 -1.025 -1.38 -0.06", "Hf15 2.738 0.583 -2.238 +2.64 -0.45", "O16 -1.322 -2.995 -1.014 -1.36 -0.20", "Hf17 0.101 -2.142 2.728 +2.42 -0.76", "Zr18 2.398 2.932 0.278 +2.66 -0.54", "Zr19 -0.204 -4.306 0.332 +2.44 -0.91"]}, "references": {"Al_Hf(-1)": "One Al lies on a 7-fold site of Hf, with 6 O at 1.89 to 2.12 Å.", "F_O(+1)": "One F lies on a 3-fold site of O, with 2 Hf at 2.14 to 2.28 Å, 1 Zr at 2.32 Å and 5 O at 2.49 to 2.73 Å. The site of O that holds F is of kind 3 of 4, which has 2 Hf at 2.04 to 2.13 Å and 1 Zr at 2.17 Å in the perfect crystal."}, "primitive_cell_Å": ["0.0000 5.0511 0.0000", "-0.0077 0.0000 5.0781", "5.2654 0.0000 -0.0080"], "supercell_matrix": [[-2, 1, -1], [1, -2, -1], [-1, -2, 1]], "nearest_image_Å": 12.5}, "run_times": ["r²SCAN relaxation in VASP, with core levels and a triplet's single point, 3 runs (144 atoms): 860 to 996 s each on 16 vCPUs (AMD EPYC).", "r²SCAN relaxation of the perfect cell in VASP, with core levels (144 atoms): 748 s on 16 vCPUs (AMD EPYC).", "r²SCAN single point in VASP, and its Bader charges in critic2, 4 runs (144 atoms): 203 to 277 s each on 16 vCPUs (AMD EPYC, Intel Xeon).", "r²SCAN single points without a core hole and with each, in VASP, from a semilocal warm-up, 5 runs (144 atoms): 366 to 1,676 s each on 16 vCPUs (AMD EPYC, Intel Xeon).", "HSE06 single point without a core hole, in VASP, from a semilocal warm-up, 4 runs (144 atoms): 1,034 to 1,790 s each on 16 vCPUs (AMD EPYC, Intel Xeon).", "HSE06 single point with a core hole, in VASP, from a semilocal warm-up, 10 runs (144 atoms): 953 to 2,895 s each on 16 vCPUs (AMD EPYC, Intel Xeon).", "PBEsol single points without a core hole and with each, in VASP, from a semilocal warm-up, 5 runs (144 atoms): 162 to 651 s each on 16 vCPUs (AMD EPYC, Intel Xeon).", "PBEsol single point without a core hole, in VASP, from a semilocal warm-up (144 atoms): 122 s on 16 vCPUs (AMD EPYC)."]}